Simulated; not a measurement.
{"material": "amorphous Fe₇₄Al₁₃B₁₃", "nominal_atomic_percent": {"Al": 13.0, "B": 13.0, "Fe": 74.0}, "how_its_cells_were_made": "The learned potential PET-OMat-S 1.0 cooled 4 melts of about 100 atoms (starting temperature 2400 to 2700 K) at 65 to 73 K/ps, with its pressure corrected to DFT's, to 45% of their starting temperature, and then to 300 K in a few ps. VASP, in r²SCAN at one k-point, with collinear spin from a ferromagnetic start, then relaxed each glass's atoms and volume at 0 K. So fast a quench leaves more disorder than a real glass has, and the composition may really crystallise or unmix.", "cell": "Number 2 of 4. One cell's values scatter about the glass's.", "atoms_in_the_cell": {"Al": 13, "B": 13, "Fe": 74}, "structure": {"method": "A learned potential's quench, relaxed in r²SCAN by VASP.", "cubic_cell_side_angstrom": 10.432, "positions_angstrom": {"Al": [[7.17, 2.53, 1.19], [0.95, 1.03, 4.15], [1.76, 2.36, 8.14], [7.23, 8.6, 0.47], [8.07, 7.9, 5.8], [6.31, 7.31, 8.81], [5.72, 4.82, 9.36], [4.8, 0.66, 7.99], [6.94, 1.35, 6.49], [8.37, 5.28, 8.84], [2.43, 4.9, 9.16], [0.24, 8.19, 6.59], [5.34, 3.45, 7.03]], "B": [[2.5, 9.44, 2.69], [5.38, 0.07, 3.38], [9.32, 10.02, 8.98], [2.85, 8.62, 9.29], [10.03, 2.65, 3.74], [2.62, 2.7, 4.6], [3.84, 8.86, 5.82], [10.15, 2.45, 7.2], [4.34, 4.25, 3.04], [10.38, 0.34, 1.32], [7.37, 6.52, 2.06], [3.63, 1.93, 0.73], [0.75, 5.71, 3.56]], "Fe": [[7.57, 4.81, 0.68], [3.34, 0.74, 3.76], [0.44, 7.1, 1.83], [7.14, 3.81, 5.17], [9.09, 1.73, 5.35], [1.9, 9.28, 4.91], [6.05, 8.28, 2.64], [0.76, 9.05, 8.84], [3.53, 7.86, 1.43], [5.61, 7.58, 5.33], [8.71, 9.92, 6.92], [10.03, 7.26, 4.29], [0.17, 4.96, 0.3], [4.07, 2.84, 9.19], [6.93, 2.67, 8.98], [4.12, 8.83, 3.81], [7.44, 6.21, 4.17], [1.61, 7.1, 10.25], [2.92, 1.4, 6.13], [2.24, 7.05, 7.81], [4.16, 10.28, 1.61], [2.13, 7.27, 3.51], [4.67, 2.79, 4.65], [5.07, 2.06, 2.38], [9.75, 4.55, 4.72], [0.07, 6.53, 8.62], [7.11, 10.27, 9.02], [6.82, 5.8, 6.78], [4.34, 8.27, 7.69], [5.47, 1.22, 10.39], [2.57, 5.42, 1.56], [4.53, 6.37, 3.15], [6.79, 0.11, 1.88], [9.19, 5.93, 6.53], [0.89, 3.01, 5.65], [9.69, 9.64, 4.75], [1.13, 5.94, 5.72], [2.53, 9.7, 7.32], [0.45, 9.34, 2.75], [2.88, 2.92, 2.54], [9.17, 5.53, 2.49], [8.99, 0.77, 2.88], [1.75, 9.32, 0.68], [8.82, 1.37, 8.18], [5.7, 6.48, 0.88], [5.07, 5.11, 5.12], [9.76, 3.16, 9.35], [8.85, 6.77, 0.35], [9.87, 2.5, 1.32], [9.72, 9.0, 0.39], [3.33, 6.87, 5.54], [4.5, 4.0, 0.89], [8.35, 3.4, 3.12], [8.56, 8.29, 2.67], [2.88, 4.19, 6.52], [4.88, 9.16, 10.0], [3.99, 6.75, 9.75], [4.93, 0.11, 5.5], [8.66, 8.03, 8.5], [6.34, 4.55, 2.79], [4.45, 5.85, 7.47], [1.89, 0.98, 1.68], [6.85, 1.69, 3.9], [0.42, 4.45, 7.55], [2.91, 0.51, 9.64], [0.75, 3.92, 2.63], [0.5, 0.47, 6.73], [2.66, 4.8, 4.15], [8.43, 3.59, 7.07], [0.43, 0.9, 9.84], [7.15, 9.79, 4.5], [1.82, 2.99, 0.22], [8.56, 0.77, 0.23], [6.38, 9.23, 7.0]]}}, "density": {"method": "The volume that VASP's r²SCAN gave after the learned potential's quench.", "known_error": "Against 31 measured amorphous metals it was 3% high on average, and its root-mean-square error in a change was 9%.", "g_per_cm3": 6.76}}